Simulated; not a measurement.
{"material": "amorphous Fe₇₃Co₁₅Ta₁₂", "nominal_atomic_percent": {"Co": 15.0, "Fe": 73.0, "Ta": 12.0}, "how_its_cells_were_made": "The learned potential PET-OMat-S 1.0 cooled 4 melts of about 100 atoms (starting temperature 1600 to 1900 K) at 13 to 130 K/ps, with its pressure corrected to DFT's, to 45% of their starting temperature, and then to 300 K in a few ps. VASP, in r²SCAN at one k-point, with collinear spin from a ferromagnetic start, then relaxed each glass's atoms and volume at 0 K. So fast a quench leaves more disorder than a real glass has, and the composition may really crystallise or unmix.", "cell": "Number 2 of 4. One cell's values scatter about the glass's.", "atoms_in_the_cell": {"Co": 16, "Fe": 75, "Ta": 12}, "structure": {"method": "A learned potential's quench, relaxed in r²SCAN by VASP.", "cubic_cell_side_angstrom": 10.87, "positions_angstrom": {"Co": [[5.09, 2.32, 8.38], [8.89, 9.31, 4.49], [9.31, 10.48, 2.12], [0.74, 10.04, 0.92], [10.68, 4.15, 0.43], [8.15, 8.12, 2.69], [9.04, 3.53, 7.76], [3.65, 1.91, 10.18], [5.86, 1.41, 4.36], [3.05, 9.35, 10.57], [2.1, 10.57, 4.61], [0.17, 4.14, 4.24], [7.63, 8.92, 0.43], [8.9, 4.47, 9.86], [7.57, 3.19, 4.24], [10.42, 10.87, 5.44]], "Fe": [[2.5, 4.46, 3.4], [3.08, 7.44, 6.93], [7.11, 7.87, 7.65], [4.81, 8.92, 8.15], [1.23, 8.91, 6.04], [7.44, 1.68, 9.26], [0.34, 4.19, 6.7], [6.87, 10.09, 2.91], [7.61, 7.26, 5.18], [7.35, 9.8, 9.05], [3.15, 8.27, 4.67], [8.78, 1.01, 7.45], [3.75, 5.8, 5.0], [7.27, 0.33, 0.62], [7.13, 4.67, 0.77], [2.69, 9.17, 2.31], [10.71, 6.45, 10.31], [9.67, 6.67, 3.7], [7.35, 5.74, 3.09], [7.11, 5.51, 7.26], [5.02, 5.57, 10.84], [1.41, 7.66, 0.96], [3.89, 7.37, 1.15], [6.36, 7.11, 1.38], [5.29, 7.18, 6.16], [6.19, 0.33, 7.34], [8.44, 2.55, 0.42], [0.17, 1.89, 7.37], [6.1, 3.49, 2.49], [4.68, 5.45, 2.57], [0.85, 4.63, 9.1], [5.1, 6.29, 8.44], [0.72, 7.19, 7.89], [9.48, 2.56, 5.59], [9.34, 8.28, 8.86], [1.12, 2.97, 2.25], [3.67, 4.21, 9.49], [5.27, 7.67, 3.56], [9.81, 1.64, 3.42], [2.3, 9.3, 8.26], [4.67, 4.31, 6.97], [10.77, 10.01, 7.77], [6.16, 5.19, 5.0], [1.67, 2.9, 10.66], [7.58, 1.57, 2.54], [5.06, 9.53, 1.37], [3.1, 1.93, 3.53], [3.65, 0.42, 8.29], [4.11, 1.62, 6.09], [0.62, 8.8, 9.84], [0.98, 1.99, 4.85], [2.52, 6.81, 2.99], [6.51, 4.14, 9.1], [0.45, 5.73, 2.27], [9.89, 8.35, 0.89], [8.01, 0.64, 5.0], [2.52, 3.61, 5.68], [1.38, 0.53, 9.49], [9.88, 7.79, 6.1], [1.84, 0.44, 6.79], [10.73, 1.47, 0.91], [5.4, 8.08, 10.2], [4.67, 3.48, 4.42], [2.39, 2.72, 8.02], [0.88, 0.43, 2.9], [8.97, 6.21, 1.21], [8.48, 9.65, 6.78], [3.78, 9.87, 6.29], [9.47, 5.99, 7.93], [2.5, 5.26, 7.47], [5.82, 2.67, 0.0], [10.2, 2.35, 9.52], [2.34, 5.24, 0.78], [5.22, 1.23, 1.83], [3.78, 3.36, 1.38]], "Ta": [[8.88, 5.03, 5.46], [0.32, 8.72, 3.42], [9.51, 10.71, 10.18], [1.11, 6.28, 5.21], [7.6, 6.63, 9.88], [5.29, 0.02, 10.06], [6.83, 2.82, 6.56], [4.33, 10.48, 3.64], [2.81, 6.94, 9.59], [9.23, 3.93, 2.48], [2.71, 0.72, 1.17], [6.26, 9.46, 5.47]]}}, "density": {"method": "The volume that VASP's r²SCAN gave after the learned potential's quench.", "known_error": "Against 31 measured amorphous metals it was 3% high on average, and its root-mean-square error in a change was 9%.", "g_per_cm3": 9.44}}